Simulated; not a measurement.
{"formula": "Y4O4S3", "space_group": "Amm2", "property": "Raman spectrum", "method": {"name": "harmonic modes at Γ, from force constants, Born charges and Raman tensors by perturbation theory in r²SCAN, with Placzek's formula for a powder's areas at 532 nm and 300 K, off resonance", "program": "The DFT code, with our own scripts for the modes, their symmetries and their areas", "known_error": "In our tests on 40 insulators, half of 110 measured Raman lines were met within 1.4%, and nine in ten within 7%; the line of largest area was the one that is measured strongest in 8 of 10 crystals (whose spectra we took from memory), and no efficiency was set against a measured one."}, "notes": ["Strongest means of largest area. Widths aren't calculated, and a narrow line may stand taller.", "Only a few kinds of bond are examined in naming a mode's motion, so it may also stretch others.", "Stability away from Γ wasn't calculated.", "The remaining notes are on the crystal's structure and ground state.", "The gap in r²SCAN is typically 20 to 30% too narrow, by our tests."], "caution": "Some of these results are doubtful; see the notes after them.", "structure": {"cell": {"a": 8.155, "b": 3.775, "c": 12.082}, "sites": [["Y", "2a", 0, 0, 0], ["Y", "2b", 0.5, 0, 0.0175], ["Y", "4c", 0.2358, 0, 0.6865], ["O", "2a", 0, 0, 0.5925], ["O", "2b", 0.5, 0, 0.6198], ["O", "4c", 0.2449, 0, 0.0854], ["S", "2a", 0, 0, 0.3172], ["S", "4c", 0.3683, 0, 0.3521]], "relaxed_in": "r²SCAN", "starting_structure": "a calculated one, made by putting other elements into a structure from the Materials Project or the Crystallography Open Database and relaxing it with the learned potential PET-OMat"}, "values": {"lines_allowed_by_symmetry": 30, "strongest_line_cm-1": 416, "strongest_line_percent_of_area": 82, "strongest_line_efficiency_1e-9_per_cm_per_sr": 16000, "total_efficiency_1e-9_per_cm_per_sr": 20000, "lines": [{"frequency_cm-1": 93, "symmetry": "B1", "area_percent_of_strongest": "<1", "kinetic_energy_and_motion": "S 81%, Y 16%"}, {"frequency_cm-1": 102, "symmetry": "B2", "area_percent_of_strongest": "<1", "kinetic_energy_and_motion": "S 68%, Y 29%"}, {"frequency_cm-1": 123, "symmetry": "B1", "area_percent_of_strongest": "<1", "kinetic_energy_and_motion": "Y 91%"}, {"frequency_cm-1": 124, "symmetry": "A1", "area_percent_of_strongest": 13, "kinetic_energy_and_motion": "Y 72%, S 18%"}, {"frequency_cm-1": 131, "symmetry": "A2", "area_percent_of_strongest": "<1", "kinetic_energy_and_motion": "Y 89%"}, {"frequency_cm-1": 145, "symmetry": "B2", "area_percent_of_strongest": "<1", "kinetic_energy_and_motion": "Y 52%, S 46%"}, {"frequency_cm-1": 163, "symmetry": "B2", "area_percent_of_strongest": "<1", "kinetic_energy_and_motion": "Y 54%, S 46%"}, {"frequency_cm-1": 171, "symmetry": "B2", "area_percent_of_strongest": "<1", "kinetic_energy_and_motion": "Y 79%, S 20%"}, {"frequency_cm-1": 176, "symmetry": "B1", "area_percent_of_strongest": "<1", "kinetic_energy_and_motion": "Y 89%"}, {"frequency_cm-1": 196, "symmetry": "A1", "area_percent_of_strongest": 1, "kinetic_energy_and_motion": "S 67%, Y 31%"}, {"frequency_cm-1": 199, "symmetry": "B1", "area_percent_of_strongest": "<1", "kinetic_energy_and_motion": "S 83%, Y 17%"}, {"frequency_cm-1": 215, "symmetry": "A2", "area_percent_of_strongest": "<1", "kinetic_energy_and_motion": "S 92%"}, {"frequency_cm-1": 223, "symmetry": "A1", "area_percent_of_strongest": "<1", "kinetic_energy_and_motion": "S 73%, Y 25%"}, {"frequency_cm-1": 231, "symmetry": "B1", "area_percent_of_strongest": "<1", "kinetic_energy_and_motion": "Y 51%, S 45%"}, {"frequency_cm-1": 246, "symmetry": "A1", "area_percent_of_strongest": "<1", "kinetic_energy_and_motion": "Y 88%"}, {"frequency_cm-1": 262, "symmetry": "A1", "area_percent_of_strongest": "<1", "kinetic_energy_and_motion": "Y 98%"}, {"frequency_cm-1": 265, "symmetry": "B1", "area_percent_of_strongest": "<1", "kinetic_energy_and_motion": "S 57%, Y 41%"}, {"frequency_cm-1": 353, "symmetry": "A1", "area_percent_of_strongest": 1, "kinetic_energy_and_motion": "O 97%; stretches Y–O"}, {"frequency_cm-1": 355, "symmetry": "B1", "area_percent_of_strongest": "<1", "kinetic_energy_and_motion": "O 84%; stretches Y–O"}, {"frequency_cm-1": 366, "symmetry": "B2", "area_percent_of_strongest": "<1", "kinetic_energy_and_motion": "O 88%; stretches Y–O"}, {"frequency_cm-1": 383, "symmetry": "B1", "area_percent_of_strongest": "<1", "kinetic_energy_and_motion": "O 91%; stretches Y–O"}, {"frequency_cm-1": 384, "symmetry": "A1", "area_percent_of_strongest": "<1", "kinetic_energy_and_motion": "O 89%; stretches Y–O"}, {"frequency_cm-1": 416, "symmetry": "A1", "area_percent_of_strongest": 100, "kinetic_energy_and_motion": "S 97%; stretches S–S"}, {"frequency_cm-1": 428, "symmetry": "A2", "area_percent_of_strongest": "<1", "kinetic_energy_and_motion": "O 97%; stretches Y–O"}, {"frequency_cm-1": 442, "symmetry": "B2", "area_percent_of_strongest": "<1", "kinetic_energy_and_motion": "O 97%; stretches Y–O"}, {"frequency_cm-1": 477, "symmetry": "A1", "area_percent_of_strongest": "<1", "kinetic_energy_and_motion": "O 87%; stretches Y–O"}, {"frequency_cm-1": 510, "symmetry": "B1", "area_percent_of_strongest": "<1", "kinetic_energy_and_motion": "O 97%; stretches Y–O"}, {"frequency_cm-1": 523, "symmetry": "B2", "area_percent_of_strongest": "<1", "kinetic_energy_and_motion": "O 98%; stretches Y–O"}, {"frequency_cm-1": 536, "symmetry": "B1", "area_percent_of_strongest": "<1", "kinetic_energy_and_motion": "O 97%; stretches Y–O"}, {"frequency_cm-1": 564, "symmetry": "A1", "area_percent_of_strongest": "<1", "kinetic_energy_and_motion": "O 95%; stretches Y–O"}], "optical_modes_by_where_symmetry_allows_them": {"Raman": "3A2", "Raman and infrared": "10A1 + 10B1 + 7B2"}, "mean_electronic_permittivity": 5.47}, "ground_state": {"method": "r²SCAN", "program": "dft", "energy_above_hull_meV_per_atom": 27, "magnetic_order": "none"}, "notes_on_the_results": {"notes": ["In the vibration at 416 cm⁻¹, with the largest move of an atom taken as 0.1 Å, the first-order changes of length include +0.20 Å for S–S (2.15 Å long) and −0.04 to +0.04 Å for Y–S (2.91 to 3.12 Å long, and changing most at 2.95).", "For the three strongest lines, the sites with at least 15% of the kinetic energy are: S2 (97%) in the A1 line at 416 cm⁻¹; Y2 (29%), Y1 (24%) and Y3 (18%) in the A1 line at 124 cm⁻¹; S2 (67%) and Y3 (26%) in the A1 line at 196 cm⁻¹. An element's sites are numbered in the structure's order.", "With a least direct gap of only 2.42 eV in r²SCAN, the Raman strengths are rough, and in our test a gap of 1.2 eV gave ZnO the wrong strongest line. They grow fast as a gap narrows, so any error in the gap shows in them, and a laser of 2.33 eV that is near the real gap, or above it, gives other strengths, by resonance.", "Polar modes are given at their transverse frequencies, with only the Raman area that is scattered within about 15 cm⁻¹ of those. Their longitudinal and oblique waves scatter at other frequencies, up to 572 cm⁻¹, and are left out of the lines, the total and the shares."]}, "run_times": {"this_property": ["r²SCAN DFPT Γ-point phonons, permittivity and Born charges with their ground state (11 atoms, 96 k-points, further k-points of its own for the field's response): 2.3 min on 16 vCPUs (Intel Xeon).", "r²SCAN DFPT Raman tensors and χ⁽²⁾ with their ground state (11 atoms, 108 k-points, 605-point k-mesh for the density and further k-points of its own for the field's response): 13 min on 16 vCPUs (Intel Xeon).", "Together these used 4.0 vCPU-hours."]}}